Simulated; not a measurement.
{"formula": "RbBi2", "space_group": "Fd-3m", "property": "relaxed structure and ground state", "method": {"name": "r²SCAN+rVV10", "program": "dft", "spin_orbit_shift_from": {"band gap": "r²SCAN+rVV10+SOC", "formation energy": "r²SCAN+rVV10+SOC"}, "in_general": "The crystal is relaxed with density functional theory in a plane-wave PAW code, using r²SCAN+rVV10, with spin. That is r²SCAN, a meta-GGA functional, with the nonlocal rVV10 term for dispersion forces. DFT starts from a learned potential's guess (PET-MAD or PET-OMat) where that lies near the starting structure, and from the starting structure too where the guess goes far. A few collinear magnetic orders are tried wherever a moment survives, and the relaxation keeps the starting symmetry unless such an order lowers it. All this is at 0 K, for perfectly ordered crystals, without zero-point energy, spin–orbit coupling or a Hubbard U."}, "values": {"volume_Å3_per_atom": 36.31, "density_g_per_cm3": 7.67, "formation_energy_eV_per_atom": -0.382, "cohesive_energy_eV_per_atom": 2.36, "band_gap_eV": 0.0, "formation_energy_with_spin_orbit_eV_per_atom": -0.41, "band_gap_with_spin_orbit_eV": 0.0, "magnetic_order": "none"}, "structure": {"origin_choice": 2, "cell": {"a": 9.551}, "sites": [["Rb", "8a", 0.125, 0.125, 0.125], ["Bi", "16d", 0.5, 0.5, 0.5]], "relaxed_in": "r²SCAN+rVV10", "starting_structure": "a calculated one from the Materials Project", "before_relaxation": {"space_group": "Fd-3m", "origin_choice": 2, "cell": {"a": 9.603}, "sites": [["Rb", "8a", 0.125, 0.125, 0.125], ["Bi", "16d", 0.5, 0.5, 0.5]]}}, "notes_on_the_results": {"notes": ["Relaxed RbBi₂: space group Fd-3m, 6 atoms in the primitive cell, 36.31 Å³ per atom, 7.67 g/cm³", "Neighbours: Rb has 12 Bi at 3.96 Å and 4 Rb at 4.14 Å. Bi has 6 Bi at 3.38 Å and 6 Rb at 3.96 Å.", "Formation energy: −0.382 eV per atom, from bcc Rb (space group Im-3m) and rhombohedral Bi (space group R-3m).", "The final k-mesh (8×8×8) was chosen by PBEsol single points, as the coarsest of those tried that came within 3 meV per atom and 0.03 GPa of a run with 27,000 points. A metal's energy can swing from one mesh to the next, so the next finer ones needn't come as near.", "Magnetism: no moments survive from a start with parallel spins. The first, coarse run had moments, which died in the relaxation.", "Band gap (r²SCAN+rVV10): none, so it is a metal. The density of states at the Fermi level, averaged over about 0.1 eV, is 0.39 per eV per atom. It comes from the bands on a denser k-mesh, of about 3,000 points, which leaves it uncertain by about 5%.", "In r²SCAN+rVV10 it is a metal with spin–orbit coupling and without it.", "In r²SCAN+rVV10 the coupling lowers the formation energy by 0.028 eV per atom, to −0.410."]}, "run_times": {"this_calculation": ["r²SCAN+rVV10 single point, 3 runs (6 atoms): from 6 s (6×6×6 k-mesh, light settings) to 9 s (4×4×4 k-mesh, spin-polarised) on 4 vCPUs (AMD EPYC), summing to 23 s.", "r²SCAN+rVV10 relaxation, 2 runs (6 atoms, 6×6×6 k-mesh, spin-polarised, 4 steps): 8 to 11 s each on 16 vCPUs (AMD EPYC).", "r²SCAN+rVV10 relaxation (6 atoms, 8×8×8 k-mesh, 4 steps): 13 s on 4 vCPUs (Intel Xeon).", "PBEsol single point, 14 runs (6 atoms): from 6 s (6×6×6 k-mesh) to 3.1 min (30×30×30 k-mesh) on 4 vCPUs (Intel Xeon), summing to 10 min.", "r²SCAN+rVV10 single point with band energies (6 atoms, 8×8×8 k-mesh, bands at 132 k-points): 14 s on 4 vCPUs (Intel Xeon).", "r²SCAN+rVV10 single point with density of states (6 atoms, 8×8×8 k-mesh, 16×16×16 k-mesh for the density of states): 25 s on 4 vCPUs (Intel Xeon).", "r²SCAN+rVV10+SOC single point with density of states (6 atoms, 8×8×8 k-mesh, 16×16×16 k-mesh for the density of states): 98 s on 4 vCPUs (Intel Xeon).", "Together these used 57 vCPU-minutes."]}}